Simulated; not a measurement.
{"formula": "Cu4TiTe4", "space_group": "I-42m", "property": "phonon spectrum", "method": {"name": "harmonic phonons by finite displacements in r²SCAN", "program": "The DFT code for the forces and phonopy 4.13 for the interpolation, with our own scripts for the force constants and sums", "known_error": "In our tests of r²SCAN on insulators without moments, the highest optical frequency at Γ, without any longitudinal shift, was typically 1.3% from the measured one (91 crystals) and the entropy at 298 K 1.2% (62), with nine in ten within about 6 and 4%, but one soft polar mode was 30% too low."}, "notes": ["The force constants are from frozen waves at 4 distinct wavevectors, on a superlattice that is at least 11 Å across.", "The LO–TO splitting is from Born charges and ε∞ found by perturbation theory with r²SCAN.", "The optical frequencies at Γ are without the shift of the longitudinal modes.", "The sums over the modes are given whether or not the crystal survives to each temperature, and leave out anharmonicity and thermal expansion.", "An instability between the calculated wavevectors could be missed, as could a weak one to a uniform strain.", "The Debye temperature is that of a Debye spectrum with the same mean frequency, and can lie far from the usual one, which rests on the sound waves.", "The dispersion's lines are in the reciprocal axes of the conventional cell, and run from Γ up to the wave that doubles the primitive cell. A point with * is interpolated, which is least sure for the lowest branches, and can make a real mode imaginary. At ζ = 0 the longitudinal modes have their shift for that direction.", "Wavevectors q are in the reciprocal axes of the conventional cell.", "The values leave out spin–orbit coupling.", "The remaining notes are on the crystal's structure and ground state.", "r²SCAN puts Cu's and Ag's filled d levels too high, so such a compound's gap is typically 0.6 to 1.1 eV too narrow, and can close."], "values": {"has_imaginary_modes": false, "highest_frequency_cm-1": 291, "optical_frequencies_at_gamma_cm-1": [64, 64, 74, 81, 81, 95, 117, 117, 124, 127, 140, 143, 143, 148, 164, 164, 164, 166, 181, 181, 191, 277, 277, 281], "highest_longitudinal_frequency_at_gamma_cm-1": 285, "frequencies_at_zone_boundary_cm-1": {"q = (1/2, 1/2, 0)": [42, 42, 49, 60, 65, 65, 73, 84, 100, 111, 115, 126, 130, 131, 148, 156, 160, 161, 162, 163, 166, 181, 182, 189, 279, 287, 291], "q = (0, 0, 1)": [45, 45, 56, 56, 64, 74, 74, 76, 97, 100, 123, 123, 130, 144, 144, 151, 160, 162, 163, 163, 168, 174, 181, 181, 278, 278, 287], "q = (1/2, 0, 1/2)": [47, 48, 60, 61, 73, 74, 79, 90, 91, 98, 115, 120, 125, 144, 145, 147, 160, 162, 162, 164, 166, 181, 182, 184, 279, 281, 284]}, "dispersion_cm-1": {"(ζ, 0, 0)": {"ζ = 0": [0, 0, 0, 64, 64, 74, 81, 81, 95, 117, 119, 124, 127, 140, 143, 143, 148, 164, 164, 164, 166, 181, 182, 191, 277, 280, 281], "ζ = 1/2*": [45, 52, 58, 64, 69, 74, 83, 88, 89, 104, 108, 123, 126, 143, 144, 147, 161, 161, 162, 164, 165, 181, 183, 184, 279, 280, 284], "ζ = 1": [45, 45, 56, 56, 64, 74, 74, 76, 97, 100, 123, 123, 130, 144, 144, 151, 160, 162, 163, 163, 168, 174, 181, 181, 278, 278, 287]}, "(ζ, ζ, 0)": {"ζ = 0": [0, 0, 0, 64, 64, 74, 81, 81, 95, 117, 119, 124, 127, 140, 143, 143, 148, 164, 164, 164, 166, 181, 182, 191, 277, 280, 281], "ζ = 1/4*": [32, 43, 54, 64, 65, 68, 79, 83, 88, 110, 120, 124, 127, 136, 142, 150, 156, 161, 163, 165, 166, 181, 182, 189, 279, 281, 285], "ζ = 1/2": [42, 42, 49, 60, 65, 65, 73, 84, 100, 111, 115, 126, 130, 131, 148, 156, 160, 161, 162, 163, 166, 181, 182, 189, 279, 287, 291]}, "(0, 0, ζ)": {"ζ = 0": [0, 0, 0, 64, 64, 74, 81, 81, 95, 117, 117, 124, 128, 140, 143, 143, 148, 164, 164, 164, 167, 181, 181, 191, 277, 277, 285], "ζ = 1/2*": [30, 30, 50, 61, 61, 69, 78, 78, 92, 120, 120, 122, 127, 140, 143, 143, 156, 163, 163, 163, 167, 181, 181, 185, 278, 278, 286], "ζ = 1": [45, 45, 56, 56, 64, 74, 74, 76, 97, 100, 123, 123, 130, 144, 144, 151, 160, 162, 163, 163, 168, 174, 181, 181, 278, 278, 287]}}, "density_of_states": {"bin_width_cm-1": 20, "percent_of_modes": [0, 2, 10, 13, 7, 9, 9, 12, 16, 10, 0, 0, 0, 4, 7]}, "mean_frequency_cm-1": 137, "mean_frequency_by_element_cm-1": {"Cu": 127, "Ti": 245, "Te": 120}, "debye_temperature_of_the_mean_frequency_K": 263, "widest_gap_cm-1": 86, "branch_groups": [{"branches": 24, "range_cm-1": [0, 191], "kinetic_energy_percent": {"Cu": 50, "Te": 47}}, {"branches": 3, "range_cm-1": [277, 291], "kinetic_energy_percent": {"Ti": 76, "Te": 20}}], "zero_point_energy_meV_per_atom": 25.5, "vibrational_free_energy_meV_per_atom": {"50 K": 25, "100 K": 19, "200 K": -5, "298 K": -40, "600 K": -192, "1000 K": -453}, "vibrational_entropy_J_per_K_mol_atoms": {"50 K": 5.7, "100 K": 15.4, "200 K": 29.8, "298 K": 39.1, "600 K": 56.1, "1000 K": 68.8}, "isochoric_heat_capacity_J_per_K_mol_atoms": {"50 K": 9.9, "100 K": 18.0, "200 K": 22.7, "298 K": 23.9, "600 K": 24.7, "1000 K": 24.8}, "isochoric_specific_heat_at_298_K_J_per_g_K": 0.264, "mean_on_site_force_constant_N_per_m": {"Cu": 69, "Ti": 183, "Te": 136}, "rms_displacement_along_one_axis_at_298_K_Å": {"Cu": 0.118, "Ti": 0.083, "Te": 0.098}, "rms_displacement_along_one_axis_at_0_K_Å": {"Cu": 0.05, "Ti": 0.042, "Te": 0.038}, "rms_displacement_by_axis_at_298_K_Å": {"Cu": {"c": 0.114, "perpendicular to c": 0.12}, "Ti": {"c": 0.081, "perpendicular to c": 0.084}, "Te": {"c": 0.098, "perpendicular to c": 0.098}}}, "structure": {"cell": {"a": 5.959, "c": 12.052}, "sites": [["Cu", "4c", 0, 0.5, 0], ["Cu", "4e", 0, 0, 0.2367], ["Ti", "2a", 0, 0, 0], ["Te", "8i", 0.2426, 0.2426, 0.3745]], "relaxed_in": "r²SCAN", "starting_structure": "a calculated one, made by putting other elements into a structure from the Materials Project or the Crystallography Open Database and relaxing it with the learned potential PET-OMat"}, "ground_state": {"method": "r²SCAN", "program": "dft", "energy_above_hull_meV_per_atom": 0, "magnetic_order": "none"}, "notes_on_the_results": {"notes": ["The zone's boundary is listed only where a wave doubles the cell. The softest mode there has 65% of its kinetic energy on Te and 35% on Cu."]}, "run_times": {"this_property": ["r²SCAN single point, 11 runs (9 atoms, 128 k-points): 21 to 41 s each on 4 vCPUs (AMD EPYC), summing to 6.3 min.", "r²SCAN single point, 29 runs (18 atoms, 64 k-points): 20 to 29 s each on 16 vCPUs, summing to 12 min.", "r²SCAN DFPT permittivity and Born charges with their ground state (9 atoms, 147 k-points, further k-points of its own for the field's response): 2.0 min on 4 vCPUs (Intel Xeon 6975P-C).", "phonopy, phonon spectrum and thermal properties from given force constants (9 atoms): 3 s on 4 vCPUs (AMD EPYC).", "phonopy, phonon density of states from given force constants (9 atoms): 2 s on 4 vCPUs (AMD EPYC).", "phonopy, phonon dispersion from given force constants (9 atoms): 2 s on 4 vCPUs (AMD EPYC).", "Together these used 3.7 vCPU-hours."]}}